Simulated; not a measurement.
{"formula": "C16H20N10O8Zn", "space_group": "P-1", "property": "effective masses", "method": {"name": "r²SCAN+rVV10 without spin–orbit coupling or phonons, as the bare bands' conductivity masses, averaged over each edge's carriers at 300 K", "program": "The DFT code and BoltzTraP2 26.3.1"}, "notes": ["A carrier's mass is the harmonic mean over directions.", "The distance to the next band is the least at one k-point, among the states within 0.1 eV of the edge.", "A density-of-states mass gives the effective density of states at 300 K, and can lie under the conductivity mass where a band isn't parabolic.", "Values are capped at 50 mₑ. A heavier mass is only rough, and the interpolation's noise can make it far too light.", "Coordinates of k are in the reciprocal axes of the conventional cell.", "The remaining notes are on the crystal's structure and ground state.", "The gap in r²SCAN+rVV10 is typically 20 to 30% too narrow, by our tests."], "caution": "Some of these results are doubtful; see the notes after them.", "values": {"electron_mass_mₑ": 40, "electron_masses_by_direction_mₑ": {"along a": 16, "at 11° from the normal to the ab plane": "over 50", "at 11° from the normal to the ac plane": "over 50"}, "electron_density_of_states_mass_mₑ": 15, "effective_density_of_conduction_states_at_300_K_per_cm3": 1.4e+21, "conduction_bottom_at": "zone-boundary point k = (0, 0.5, 0)", "distance_to_the_next_conduction_band_eV": 0.24, "hole_mass_mₑ": 5.7, "hole_masses_by_direction_mₑ": {"at 16° from the normal to the ac plane": 2.1, "at 17° from a": 30, "at 15° from [10−1]": "over 50"}, "hole_density_of_states_mass_mₑ": 9.8, "effective_density_of_valence_states_at_300_K_per_cm3": 7.8e+20, "valence_top_at": "zone-boundary point k = (0.5, 0.5, 0.5)", "distance_to_the_next_valence_band_eV": 0.08}, "structure": {"cell": {"a": 6.883, "b": 9.172, "c": 10.194, "alpha": 66.81, "beta": 76.25, "gamma": 81.66}, "sites": [["Zn", "1a", 0, 0, 0], ["C", "2i", 0.1013, 0.8079, 0.8007], ["C", "2i", 0.1643, 0.0715, 0.6736], ["C", "2i", 0.1655, 0.7733, 0.6759], ["C", "2i", 0.1815, 0.664, 0.1529], ["C", "2i", 0.232, 0.0476, 0.543], ["C", "2i", 0.2331, 0.8943, 0.545], ["C", "2i", 0.2966, 0.1809, 0.4088], ["C", "2i", 0.3786, 0.5752, 0.1935], ["O", "2i", 0.0347, 0.5896, 0.1709], ["O", "2i", 0.194, 0.8137, 0.0996], ["O", "2i", 0.2187, 0.1602, 0.9447], ["O", "2i", 0.4484, 0.8961, 0.216], ["N", "2i", 0.1014, 0.9544, 0.7997], ["N", "2i", 0.2932, 0.3302, 0.3999], ["N", "2i", 0.3639, 0.4055, 0.2599], ["N", "2i", 0.3667, 0.1701, 0.277], ["N", "2i", 0.408, 0.3135, 0.1836], ["H", "2i", 0.0466, 0.7161, 0.9047], ["H", "2i", 0.1609, 0.1889, 0.6764], ["H", "2i", 0.1584, 0.6531, 0.6829], ["H", "2i", 0.1571, 0.2635, 0.8904], ["H", "2i", 0.2856, 0.8712, 0.4455], ["H", "2i", 0.3443, 0.1374, 0.8812], ["H", "2i", 0.3496, 0.8858, 0.1651], ["H", "2i", 0.423, 1.0022, 0.2208], ["H", "2i", 0.4229, 0.6151, 0.269], ["H", "2i", 0.4934, 0.6021, 0.0941]], "relaxed_in": "r²SCAN+rVV10", "starting_structure": "a measured one from the Crystallography Open Database"}, "ground_state": {"method": "r²SCAN+rVV10", "program": "dft", "energy_above_hull_meV_per_atom": 223, "magnetic_order": "none"}, "notes_on_the_results": {"notes": ["Electrons, whose edge lies at the zone-boundary point k = (0, 0.5, 0): 15.7 mₑ along a, 130 at 11° from the normal to the ab plane and 240 at 11° from the normal to the ac plane, with a harmonic mean of 39.9. Their density-of-states mass, with all bands and valleys, is 14.8 mₑ. At the edge's own wavevector, the next band lies 0.43 eV higher. Among the states within 0.1 eV of the edge, that vertical distance falls to about 0.24 eV.", "Holes, whose edge lies at the zone-boundary point k = (0.5, 0.5, 0.5): 2.11 mₑ at 16° from the normal to the ac plane, 30.4 at 17° from a and 55 at 15° from [10−1], with a harmonic mean of 5.71. Their density-of-states mass, with all bands and valleys, is 9.85 mₑ. At the edge's own wavevector, the next band lies 0.22 eV lower. Among the states within 0.1 eV of the edge, that vertical distance falls to about 0.08 eV.", "HSE06 puts the conduction bottom at zone-boundary point k = (0, 0.5, 0.5), so the electrons' masses may differ from these.", "The remaining notes are on the crystal's structure and ground state.", "Its volume ends 6% smaller than in the measured structure from which it began. The calculation leaves out thermal and zero-point expansion."], "on_the_method": {"known_error": "We have no test on bands as narrow as its electrons' and holes', whose masses depend strongly on the functional, and whose real carriers often hop as small polarons."}}, "run_times": {"this_property": ["r²SCAN+rVV10 single point with band energies, 6 runs (55 atoms, 24 k-points): from 12 s (bands at 2 k-points) to 57 s (bands at 320 k-points) on 16 vCPUs (AMD EPYC), summing to 3.9 min.", "BoltzTraP2, band interpolation and Boltzmann transport (55 atoms, 8 bands, 576 irreducible k-points): 7 s on 4 vCPUs (AMD EPYC).", "Together these used 62 vCPU-minutes."]}}